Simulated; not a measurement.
{"series": "on amorphous SiO₂ with 4.1 OH per nm²: SiMeCl₃ loses one Cl after another, the first as it arrives from the gas", "what_changes": "the number of ligands already lost", "about": "These values are gathered from the members' own records, and the series may have further members that aren't given here. A pair of members is compared in the methods that have both. The methods disagree on it if two put it in opposite orders, each by more than any stated margin, and it's otherwise too close to tell if one is within that margin. Signs are counted likewise. A percentage is null where the mean size is within the margin. Agreement between methods doesn't show that they're right.", "quantities": [{"quantity": "the barrier from the lowest earlier minimum on the surface to the saddle, in eV", "methods_and_checks": ["Plane-wave PAW DFT on slabs in VASP 6.6.1, with no zero-point terms. A learned potential proposed the structures, r²SCAN+rVV10 converged them, and any other method is a single point on those. This sort of step missed our check against measurements. Against 4 measured apparent activation energies, of silanes with silica's OH and of water with Al–CH₃, with zero-point terms added, r²SCAN+rVV10 was off by 0.27 eV on average (31% of their mean size), and too low in 2. On the same structures the error was 0.26 eV (30%) in HSE06-D3(BJ), 0.28 eV (33%) in rev-vdW-DF2, 0.48 eV (56%) in RPBE. Of 5 differences over 0.3 eV between those cases, r²SCAN+rVV10 had the right sign in 3, and was off by 0.45 eV (55%) on average. One reference was measured in supercritical CO₂, and one is our slope through two measured rates. No barrier of a metal precursor, or on a nitride, was checked. As a rough test of energies, one molecule's ligand exchanges in r²SCAN+rVV10 released this share of a whole cycle's measured heat, which includes the film's condensation: 72% for Al₂O₃. These checks, and any counts of repeated searches, are from calculations in our DFT code, another code. On our DFT code's structures for 81 cases, VASP's barriers and energies differed from that code's by a mean 0.016 eV in r²SCAN+rVV10 (1.4% of their mean size), by 0.009 eV or less in HSE06-D3(BJ) and RPBE (under 1%), and by 0.031 eV in rev-vdW-DF2 (3%). In the 38 quickest of 64 cases that were repeated whole, r²SCAN+rVV10's values differed by a median 0.013 eV (1%). But three of those searches ended with another path or site, and had values up to fourfold, or 1.5 eV, apart. RPBE has no dispersion term, so can put a state that dispersion binds, as it does a large adsorbed molecule, far too high. The methods' agreement is therefore also counted without it. A value “on a cluster” is a hybrid's on the slab, corrected to the named method on a cluster that is cut from it, and so isn't independent of that hybrid's."], "members": [{"member": "0", "note": "It lies at whichever site of one amorphous patch its own search chose, so a difference from another member can be that of their sites.", "r²SCAN+rVV10": 1.17, "CCSD(T) on a cluster": 1.38, "HSE06-D3(BJ)": 1.35, "rev-vdW-DF2": 1.19, "RPBE": 1.21, "ωB97M-V on a cluster": 1.32}, {"member": "1", "note": "Its own record lists a doubt. Its first exchange was kept to paired silanols, and so may be at another site than that exchange's own record has. It lies at whichever site of one amorphous patch its own search chose, so a difference from another member can be that of their sites.", "r²SCAN+rVV10": 1.18, "CCSD(T) on a cluster": 1.4, "HSE06-D3(BJ)": 1.29, "rev-vdW-DF2": 1.1, "RPBE": 1.38, "ωB97M-V on a cluster": 1.34}], "agreement": {"margin": 0.03, "all methods but CCSD(T) on a cluster and RPBE and ωB97M-V on a cluster": {"on_each_member's_sign": {"agree": 2, "disagree": 0}, "on_each_pair's_order": {"agree": 0, "disagree": 0, "too_close_to_tell": 1}}, "all methods": {"on_each_member's_sign": {"agree": 2, "disagree": 0}, "on_each_pair's_order": {"agree": 0, "disagree": 1}}, "HSE06-D3(BJ) against r²SCAN+rVV10": {"on_each_member's_sign": {"agree": 2, "disagree": 0}, "on_each_pair's_order": {"agree": 0, "disagree": 0, "too_close_to_tell": 1}, "mean_difference": 0.145, "mean_absolute_difference_as_percent_of_the_mean_size": 12.3, "mean_absolute_difference_in_changes_between_members_as_percent_of_their_mean_size": null}, "rev-vdW-DF2 against r²SCAN+rVV10": {"on_each_member's_sign": {"agree": 2, "disagree": 0}, "on_each_pair's_order": {"agree": 0, "disagree": 0, "too_close_to_tell": 1}, "mean_difference": -0.03, "mean_absolute_difference_as_percent_of_the_mean_size": 4.3, "mean_absolute_difference_in_changes_between_members_as_percent_of_their_mean_size": null}, "CCSD(T) on a cluster against r²SCAN+rVV10": {"on_each_member's_sign": {"agree": 2, "disagree": 0}, "on_each_pair's_order": {"agree": 0, "disagree": 0, "too_close_to_tell": 1}, "mean_difference": 0.215, "mean_absolute_difference_as_percent_of_the_mean_size": 18.3, "mean_absolute_difference_in_changes_between_members_as_percent_of_their_mean_size": null}, "RPBE against r²SCAN+rVV10": {"on_each_member's_sign": {"agree": 2, "disagree": 0}, "on_each_pair's_order": {"agree": 0, "disagree": 0, "too_close_to_tell": 1}, "mean_difference": 0.12, "mean_absolute_difference_as_percent_of_the_mean_size": 10.2, "mean_absolute_difference_in_changes_between_members_as_percent_of_their_mean_size": null}, "ωB97M-V on a cluster against r²SCAN+rVV10": {"on_each_member's_sign": {"agree": 2, "disagree": 0}, "on_each_pair's_order": {"agree": 0, "disagree": 0, "too_close_to_tell": 1}, "mean_difference": 0.155, "mean_absolute_difference_as_percent_of_the_mean_size": 13.2, "mean_absolute_difference_in_changes_between_members_as_percent_of_their_mean_size": null}}}, {"quantity": "the largest rise on the whole way from the reactants to the products, any desorption included, in eV", "methods_and_checks": ["Plane-wave PAW DFT on slabs in VASP 6.6.1, with no zero-point terms. A learned potential proposed the structures, r²SCAN+rVV10 converged them, and any other method is a single point on those. This sort of step missed our check against measurements. Against 4 measured apparent activation energies, of silanes with silica's OH and of water with Al–CH₃, with zero-point terms added, r²SCAN+rVV10 was off by 0.27 eV on average (31% of their mean size), and too low in 2. On the same structures the error was 0.26 eV (30%) in HSE06-D3(BJ), 0.28 eV (33%) in rev-vdW-DF2, 0.48 eV (56%) in RPBE. Of 5 differences over 0.3 eV between those cases, r²SCAN+rVV10 had the right sign in 3, and was off by 0.45 eV (55%) on average. One reference was measured in supercritical CO₂, and one is our slope through two measured rates. No barrier of a metal precursor, or on a nitride, was checked. As a rough test of energies, one molecule's ligand exchanges in r²SCAN+rVV10 released this share of a whole cycle's measured heat, which includes the film's condensation: 72% for Al₂O₃. These checks, and any counts of repeated searches, are from calculations in our DFT code, another code. On our DFT code's structures for 81 cases, VASP's barriers and energies differed from that code's by a mean 0.016 eV in r²SCAN+rVV10 (1.4% of their mean size), by 0.009 eV or less in HSE06-D3(BJ) and RPBE (under 1%), and by 0.031 eV in rev-vdW-DF2 (3%). In the 38 quickest of 64 cases that were repeated whole, r²SCAN+rVV10's values differed by a median 0.013 eV (1%). But three of those searches ended with another path or site, and had values up to fourfold, or 1.5 eV, apart. RPBE has no dispersion term, so can put a state that dispersion binds, as it does a large adsorbed molecule, far too high. The methods' agreement is therefore also counted without it. A value “on a cluster” is a hybrid's on the slab, corrected to the named method on a cluster that is cut from it, and so isn't independent of that hybrid's."], "members": [{"member": "0", "note": "It lies at whichever site of one amorphous patch its own search chose, so a difference from another member can be that of their sites.", "r²SCAN+rVV10": 1.17, "CCSD(T) on a cluster": 1.38, "HSE06-D3(BJ)": 1.35, "rev-vdW-DF2": 1.19, "RPBE": 1.41, "ωB97M-V on a cluster": 1.32}, {"member": "1", "note": "Its own record lists a doubt. Its first exchange was kept to paired silanols, and so may be at another site than that exchange's own record has. It lies at whichever site of one amorphous patch its own search chose, so a difference from another member can be that of their sites.", "r²SCAN+rVV10": 1.18, "CCSD(T) on a cluster": 1.4, "HSE06-D3(BJ)": 1.29, "rev-vdW-DF2": 1.1, "RPBE": 1.38, "ωB97M-V on a cluster": 1.34}], "agreement": {"margin": 0.03, "all methods but CCSD(T) on a cluster and RPBE and ωB97M-V on a cluster": {"on_each_member's_sign": {"agree": 2, "disagree": 0}, "on_each_pair's_order": {"agree": 0, "disagree": 0, "too_close_to_tell": 1}}, "all methods": {"on_each_member's_sign": {"agree": 2, "disagree": 0}, "on_each_pair's_order": {"agree": 0, "disagree": 0, "too_close_to_tell": 1}}, "HSE06-D3(BJ) against r²SCAN+rVV10": {"on_each_member's_sign": {"agree": 2, "disagree": 0}, "on_each_pair's_order": {"agree": 0, "disagree": 0, "too_close_to_tell": 1}, "mean_difference": 0.145, "mean_absolute_difference_as_percent_of_the_mean_size": 12.3, "mean_absolute_difference_in_changes_between_members_as_percent_of_their_mean_size": null}, "rev-vdW-DF2 against r²SCAN+rVV10": {"on_each_member's_sign": {"agree": 2, "disagree": 0}, "on_each_pair's_order": {"agree": 0, "disagree": 0, "too_close_to_tell": 1}, "mean_difference": -0.03, "mean_absolute_difference_as_percent_of_the_mean_size": 4.3, "mean_absolute_difference_in_changes_between_members_as_percent_of_their_mean_size": null}, "CCSD(T) on a cluster against r²SCAN+rVV10": {"on_each_member's_sign": {"agree": 2, "disagree": 0}, "on_each_pair's_order": {"agree": 0, "disagree": 0, "too_close_to_tell": 1}, "mean_difference": 0.215, "mean_absolute_difference_as_percent_of_the_mean_size": 18.3, "mean_absolute_difference_in_changes_between_members_as_percent_of_their_mean_size": null}, "RPBE against r²SCAN+rVV10": {"on_each_member's_sign": {"agree": 2, "disagree": 0}, "on_each_pair's_order": {"agree": 0, "disagree": 0, "too_close_to_tell": 1}, "mean_difference": 0.22, "mean_absolute_difference_as_percent_of_the_mean_size": 18.7, "mean_absolute_difference_in_changes_between_members_as_percent_of_their_mean_size": null}, "ωB97M-V on a cluster against r²SCAN+rVV10": {"on_each_member's_sign": {"agree": 2, "disagree": 0}, "on_each_pair's_order": {"agree": 0, "disagree": 0, "too_close_to_tell": 1}, "mean_difference": 0.155, "mean_absolute_difference_as_percent_of_the_mean_size": 13.2, "mean_absolute_difference_in_changes_between_members_as_percent_of_their_mean_size": null}}}, {"quantity": "the reaction energy, in eV", "methods_and_checks": ["Plane-wave PAW DFT on slabs in VASP 6.6.1, with no zero-point terms. A learned potential proposed the structures, r²SCAN+rVV10 converged them, and any other method is a single point on those. This sort of step missed our check against measurements. Against 4 measured apparent activation energies, of silanes with silica's OH and of water with Al–CH₃, with zero-point terms added, r²SCAN+rVV10 was off by 0.27 eV on average (31% of their mean size), and too low in 2. On the same structures the error was 0.26 eV (30%) in HSE06-D3(BJ), 0.28 eV (33%) in rev-vdW-DF2, 0.48 eV (56%) in RPBE. Of 5 differences over 0.3 eV between those cases, r²SCAN+rVV10 had the right sign in 3, and was off by 0.45 eV (55%) on average. One reference was measured in supercritical CO₂, and one is our slope through two measured rates. No barrier of a metal precursor, or on a nitride, was checked. As a rough test of energies, one molecule's ligand exchanges in r²SCAN+rVV10 released this share of a whole cycle's measured heat, which includes the film's condensation: 72% for Al₂O₃. These checks, and any counts of repeated searches, are from calculations in our DFT code, another code. On our DFT code's structures for 81 cases, VASP's barriers and energies differed from that code's by a mean 0.016 eV in r²SCAN+rVV10 (1.4% of their mean size), by 0.009 eV or less in HSE06-D3(BJ) and RPBE (under 1%), and by 0.031 eV in rev-vdW-DF2 (3%). In the 38 quickest of 64 cases that were repeated whole, r²SCAN+rVV10's values differed by a median 0.013 eV (1%). But three of those searches ended with another path or site, and had values up to fourfold, or 1.5 eV, apart. RPBE has no dispersion term, so can put a state that dispersion binds, as it does a large adsorbed molecule, far too high. The methods' agreement is therefore also counted without it. A value “on a cluster” is a hybrid's on the slab, corrected to the named method on a cluster that is cut from it, and so isn't independent of that hybrid's."], "members": [{"member": "0", "note": "It lies at whichever site of one amorphous patch its own search chose, so a difference from another member can be that of their sites.", "r²SCAN+rVV10": -0.64, "HSE06-D3(BJ)": -0.71, "rev-vdW-DF2": -0.59, "RPBE": -0.08}, {"member": "1", "note": "Its own record lists a doubt. Its first exchange was kept to paired silanols, and so may be at another site than that exchange's own record has. It lies at whichever site of one amorphous patch its own search chose, so a difference from another member can be that of their sites.", "r²SCAN+rVV10": 0.44, "CCSD(T) on a cluster": 0.35, "HSE06-D3(BJ)": 0.5, "rev-vdW-DF2": 0.42, "RPBE": 0.18, "ωB97M-V on a cluster": 0.42}], "agreement": {"margin": 0.03, "all methods but RPBE and CCSD(T) on a cluster and ωB97M-V on a cluster": {"on_each_member's_sign": {"agree": 2, "disagree": 0}, "on_each_pair's_order": {"agree": 1, "disagree": 0}}, "all methods": {"on_each_member's_sign": {"agree": 2, "disagree": 0}, "on_each_pair's_order": {"agree": 1, "disagree": 0}}, "HSE06-D3(BJ) against r²SCAN+rVV10": {"on_each_member's_sign": {"agree": 2, "disagree": 0}, "on_each_pair's_order": {"agree": 1, "disagree": 0}, "mean_difference": -0.005, "mean_absolute_difference_as_percent_of_the_mean_size": 12.0, "mean_absolute_difference_in_changes_between_members_as_percent_of_their_mean_size": 12.0}, "rev-vdW-DF2 against r²SCAN+rVV10": {"on_each_member's_sign": {"agree": 2, "disagree": 0}, "on_each_pair's_order": {"agree": 1, "disagree": 0}, "mean_difference": 0.015, "mean_absolute_difference_as_percent_of_the_mean_size": 6.5, "mean_absolute_difference_in_changes_between_members_as_percent_of_their_mean_size": 6.5}, "RPBE against r²SCAN+rVV10": {"on_each_member's_sign": {"agree": 2, "disagree": 0}, "on_each_pair's_order": {"agree": 1, "disagree": 0}, "mean_difference": 0.15, "mean_absolute_difference_as_percent_of_the_mean_size": 75.9, "mean_absolute_difference_in_changes_between_members_as_percent_of_their_mean_size": 75.9}}}]}